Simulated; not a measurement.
{"formula": "LaCo2P2", "space_group": "I4/mmm", "property": "orbital make-up of the electronic states", "method": {"name": "r²SCAN, with Löwdin's projections of the states", "program": "our DFT code", "known_error": "In our tests on 61 crystals, our DFT code and VASP agreed within 0.05 eV on a centre and 1 point on a share nine times in ten, but another choice of orbitals often changes a share by 10 to 60% of itself, and typically moves a centre by 0.1 eV, or by 0.3 for an early metal's d and 0.7 for a metal's p."}, "notes": ["Our DFT code projects the states on free atoms' orbitals, made orthogonal by Löwdin's method, and our own script averages over energy, so counts and shares are approximate.", "A shell's centre is the mean energy of the middle 80% of its filled states, over all its element's atoms, and its marks are the means around their 10% and 90% points. Its count includes its share of the bonds, so a formally empty shell has one too.", "Energies are from the Fermi level, and states are counted down to −12 eV, or −17 for La 5d and P 3p. A shell may have gaps between its marks, so its centre is a mean and needn't be a level. Weight in a distant band can pull a mark far out, and the centre too.", "Densities of states are of both spins, and are converged to about 5%, except beside narrow peaks and in dips. Those at the Fermi level are averaged over about 0.1 eV, so beside a steep edge they take in its tail.", "The rest of the states lies in shells that aren't named, such as most elements' outer s, or in no orbital, as between the atoms. Most metals' empty p shells aren't projected on, so their neighbours' counts and shares take in part of that weight.", "The d shell of La is wide enough to take in part of the neighbours' states, so its weight in the filled states and at the Fermi level can be too high.", "The f shell of La is empty in the free atom, so its count is mixed in from other states, and its weight in the filled states and at the Fermi level depends much on the projection.", "The remaining notes are on the crystal's structure and ground state.", "r²SCAN can give a metal moments that are too large, or that the real one lacks, and can choose the wrong order."], "caution": "The crystal's structure or ground state is in some doubt; see the notes after the results.", "structure": {"cell": {"a": 3.805, "c": 11.012}, "sites": [["La", "2a", 0, 0, 0], ["Co", "4d", 0, 0.5, 0.25], ["P", "4e", 0, 0, 0.3503]], "relaxed_in": "r²SCAN", "starting_structure": "a calculated one from the Materials Project"}, "values": {"filled_shells": {"La 5d": {"electrons_per_atom": 2.2, "centre_eV": null, "lower_mark_eV": null, "upper_mark_eV": -0.3}, "La 4f": {"electrons_per_atom": 0.2, "centre_eV": -1.88, "lower_mark_eV": -5.7, "upper_mark_eV": -0.2}, "Co 3d": {"electrons_per_atom": 8.0, "centre_eV": -2.29, "lower_mark_eV": -4.7, "upper_mark_eV": -0.7}, "P 3p": {"electrons_per_atom": 3.7, "centre_eV": -4.46, "lower_mark_eV": -6.1, "upper_mark_eV": -1.9}}, "states_at_the_fermi_level_per_eV_per_atom": 0.49, "mean_states_per_eV_per_atom_in_ranges_from_the_fermi_level": {"−1.5 to 0 eV": 0.89, "−0.3 to 0 eV": 0.63, "0 to 0.3 eV": 0.57, "0 to 1.5 eV": 0.59}, "shares_at_the_fermi_level_percent": {"Co 3d": 46, "P 3p": 21, "La 5d": 20, "La 4f": 4, "the rest": 8}, "states_at_the_fermi_level_per_eV_per_atom_of_its_element": {"La 5d": 0.48, "La 4f": 0.11, "Co 3d": 0.56, "P 3p": 0.26}}, "ground_state": {"method": "r²SCAN", "program": "our DFT code", "energy_above_hull_meV_per_atom": 0, "magnetic_order": "antiferromagnetic", "kind_of_order_is_decided_in_this_method": false}, "notes_on_the_results": {"notes": ["Part of La 5d lies far down, among the s bands, which pull its lower mark down to −9.4 eV, and can pull its centre too, which comes out at −3.04 eV, so neither is given as a value.", "Within 1.5 eV of the Fermi level the density of states, per eV and atom and averaged over about 0.1 eV, is highest (1.64) at the lower end of that range. Within 1.5 eV of the Fermi level it is lowest (0.36) at +0.60 eV.", "The remaining notes are on the crystal's structure and ground state.", "Learned potentials relaxed some other structures of this formula and put them higher, and DFT didn't calculate them, so one may still be lower.", "The magnetic order is undecided, since the lowest states are too close to rank with confidence."]}, "run_times": {"this_property": ["Our DFT code, r²SCAN single point with density of states (10 atoms, 324 k-points, 1,734-point k-mesh for the density of states, spin-polarised): 23 s on 16 vCPUs (AMD EPYC)."]}}